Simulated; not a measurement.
{"formula": "TaNb2Ru3", "space_group": "Pmma", "property": "Bader charges", "method": {"name": "r²SCAN, with Bader's analysis of the density", "program": "our DFT code", "known_error": "In our tests on over 100 crystals, our DFT code's and VASP's mean charges of an element differed by 0.01 e in the median, and by about 0.3 e at most, in perchlorates, where our DFT code's match a calculation with all the electrons."}, "notes": ["Sites are numbered by element in the order of the structure's list, and are given only where an element's atoms differ by 0.05 e or more.", "A Bader charge is not an oxidation state: in a salt it's usually smaller, and in an alloy it also counts how the atoms share the space.", "Our own script averages the atoms' charges, and gives any maximum of the density on a bond between two like atoms of a non-metal or metalloid to those atoms.", "Electrons between the atoms, as in an electride, count as an atom's unless the density has a maximum there.", "The values leave out spin–orbit coupling."], "caution": "The crystal's structure or ground state is in some doubt; see the notes after the results.", "structure": {"cell": {"a": 13.656, "b": 3.065, "c": 4.527}, "sites": [["Ta", "2e", 0.25, 0, 0.1813], ["Nb", "4i", 0.0754, 0, 0.6914], ["Ru", "2f", 0.25, 0.5, 0.6775], ["Ru", "4j", 0.0945, 0.5, 0.1824]], "relaxed_in": "r²SCAN", "starting_structure": "a calculated one from the Open Quantum Materials Database"}, "values": {"mean_charges_e": {"Ta": 1.3, "Nb": 1.09, "Ru": -1.16}, "charges_of_unlike_sites_e": {"Ru1": -1.09, "Ru2": -1.2}, "mean_basin_volumes_Å3": {"Ta": 12.9, "Nb": 13.5, "Ru": 18.3}}, "ground_state": {"method": "r²SCAN", "program": "our DFT code", "energy_above_hull_meV_per_atom": 5, "magnetic_order": "antiferromagnetic"}, "notes_on_the_results": {"notes": ["The remaining notes are on the crystal's structure and ground state.", "DFT often gives a metal weak moments that the real one lacks, so this one's may not be real."]}, "run_times": {"this_property": ["Our DFT code, r²SCAN single point with Bader charges (24 atoms, 234 k-points, spin-polarised): 72 s on 16 vCPUs (AMD EPYC)."]}}